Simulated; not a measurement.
{"material": "HfO2 with La on 6.25% of the cation sites and compensating vacancies on 1.56% of the O sites, as a (001) film at -3% biaxial strain", "wanted": "its permittivity, stiffness and piezoelectric constants", "series": ["Fluorite oxides with 2 La on cation sites and 1 anion vacancy, in a cell of 32 formula units, as a (001) film at -3% strain: the host changes", "HfO2 with 2 X on cation sites and 1 anion vacancy, in a cell of 32 formula units, as a (001) film at -3% strain: the element X changes", "HfO2 with 2 La on cation sites and 1 anion vacancy, in a cell of 32 formula units, as a (001) film: the strain changes"], "method": "Plane-wave PAW DFT in our DFT code, at 0 K, in a neutral periodic cell of 32 formula units, Hf30La2O63, with a smooth cutoff centred at 570 eV (510 in HSE06). Structures were searched with the learned potential PET-MAD, and relaxed on the forces of r²SCAN+rVV10. The cations are in one fixed quasi-random arrangement. Vacancies and guest anions are on the lowest sites that a search of each stress-free phase found. The search for the tetragonal phase leans against forms in which Hf and Zr lose their eighth bond, so such a form can lie lower. The film is a bulk cell with no surfaces, whose plane is held at this strain from the same composition's stress-free polar phase (positive is tensile). It can stretch and shear out of that plane. The other phases are clamped to that plane, each in the lowest of the orientations that fit it best. One that wasn't found may last in an orientation that fits less well. Values in r²SCAN, PBEsol and LDA are each relaxed again in that functional, on its own lattice. Gaps are between the last filled and the first empty level on four k-points that include Γ, after a search for lower electronic states, and HSE06's are on the r²SCAN+rVV10 structures. Optical permittivities and Born charges are by perturbation theory, on k-points that our DFT code refines. The ions' harmonic response, the stiffness and the Berry phases are by finite differences on the k-point (¼, ¼, ¼).", "definitions": "Permittivities are relative and at fixed strain, stiffnesses are at fixed field, and piezoelectric constants are the proper ones. All are those of one domain, with no part from moving walls, hopping defects or a change of phase. Axes 1, 2 and 3 are x, y and z, which lie along or near each cell's a, b and c. In the polar phase a is the long axis, and c points along the polarisation as counted from the fluorite structure. The tetragonal phase has a cell like the fluorite's, and its fourfold axis is that of its largest shift, which is usually a. d33f is along the normal of the film, with the plane across it clamped. A mean is a third of the trace. Stiffnesses are the slopes of the stress in the strained state, and C13 is that of σ3. The effective polar frequency is that at which one vibration with all the Born charges' strength would give the ions' part of the permittivity. The shifts are means along axis 3, for a field or a strain along it, and linearity is tested only there. Coordinations are Hoppe's effective ones.", "known_errors": ["Mean errors of r²SCAN+rVV10 against measurements at room temperature, with marks that were set beforehand: monoclinic and polar fluorites' static permittivity, 17% on 4 values (mark 25%); bulk yttria-stabilised zirconia's static permittivity, 21% on 4 values (mark 20%) and 44% on 1 change with doping, which misses; doped tetragonal and cubic films' static permittivity, 41% on 6 values (mark 25%), which misses; yttria-stabilised zirconia's optical permittivity, 9% on 1 value (mark 10%).", "For HfO2 and its alloys alone, the sizes were off by these amounts: static permittivity −31 to +145% (8 values).", "For ZrO2 and its alloys alone, the sizes were off by these amounts: static permittivity −11 to +27% (6 values); optical permittivity +9% (1 value).", "Laboratories differ by up to about half on these permittivities. Stiffnesses, piezoelectric constants, strained films and uncompensated vacancies weren't checked against measurements.", "Against denser k-meshes, in one or two doped cells, the semilocal permittivities, stiffnesses and e33 moved by 0.2% at most, and the shears' e by under 2%, but the one k-point splits tetragonal HfO2's two equal principal values by up to 6%.", "In 16 polar cells VASP, along our DFT code's patterns of shifts, differed on average by 2.9% in the ions' part of ε33, 3.7% in e33 and 0.6% in C33.", "In 3 doped hafnias, the standard deviation between two or three quasi-random arrangements was 0 to 2% in the monoclinic phase's mean static permittivity, 1 to 5% in the polar one's, 18 to 39% in the tetragonal one's and 7 to 43% in e33.", "In 5 doped zirconias, the standard deviation between two or three quasi-random arrangements was 0 to 1% in the monoclinic phase's mean static permittivity, 1 to 10% in the polar one's, 2 to 7% in the tetragonal one's and 3 to 32% in e33."], "doubts": ["Some of these results are doubtful; see the notes after them."], "phases": {"polar orthorhombic (Pca2₁)": {"mean_static_permittivity": {"r²SCAN+rVV10": 20.6, "r²SCAN": 21.0, "PBEsol": 21.7, "LDA": 21.1}, "static_permittivity_normal_to_the_film": {"r²SCAN+rVV10": 23.0, "r²SCAN": 23.5, "PBEsol": 23.9, "LDA": 23.2}, "static_permittivity_11_22_33": {"r²SCAN+rVV10": [18.1, 20.6, 23.0], "r²SCAN": [18.5, 20.9, 23.5], "PBEsol": [19.1, 22.1, 23.9], "LDA": [18.4, 21.6, 23.2]}, "mean_optical_permittivity": {"r²SCAN+rVV10": 4.75, "r²SCAN": 4.72, "PBEsol": 5.16, "LDA": 5.19}, "e33_C_per_m2": {"r²SCAN+rVV10": -0.29, "r²SCAN": -0.03, "PBEsol": -0.25, "LDA": -0.5}, "e31_C_per_m2": {"r²SCAN+rVV10": -0.74, "r²SCAN": -0.85, "PBEsol": -0.71, "LDA": -0.62}, "e32_C_per_m2": {"r²SCAN+rVV10": -1.56, "r²SCAN": -1.55, "PBEsol": -1.5, "LDA": -1.54}, "e15_C_per_m2": {"r²SCAN+rVV10": 0.03, "r²SCAN": 0.0, "PBEsol": 0.05, "LDA": 0.1}, "e24_C_per_m2": {"r²SCAN+rVV10": 0.73, "r²SCAN": 0.73, "PBEsol": 0.77, "LDA": 0.78}, "d33f_pm_per_V": {"r²SCAN+rVV10": -0.72, "r²SCAN": -0.04, "PBEsol": -0.64, "LDA": -1.24}, "C11_C22_C33_GPa": {"r²SCAN+rVV10": [441, 367, 408], "r²SCAN": [435, 372, 405], "PBEsol": [421, 354, 393], "LDA": [441, 363, 411]}, "C23_C13_C12_GPa": {"r²SCAN+rVV10": [163, 158, 194], "r²SCAN": [163, 153, 190], "PBEsol": [157, 154, 188], "LDA": [165, 168, 198]}, "C44_C55_C66_GPa": {"r²SCAN+rVV10": [95, 100, 143], "r²SCAN": [93, 95, 140], "PBEsol": [88, 92, 135], "LDA": [92, 99, 142]}, "gap_eV": {"r²SCAN+rVV10": 4.17, "r²SCAN": 4.21, "PBEsol": 3.68, "LDA": 3.65, "HSE06": 5.27}, "lattice_constants_A": {"r²SCAN+rVV10": [5.106, 4.892, 5.203], "r²SCAN": [5.123, 4.905, 5.215], "PBEsol": [5.101, 4.892, 5.202], "LDA": [5.055, 4.853, 5.161]}, "what_explains_them_in_r²SCAN+rVV10": {"angles_deg": [89.9, 90.1, 90.0], "volume_per_cation_site_A3": 32.49, "density_g_per_cm3": 10.607, "by_element": {"La": {"coordination": 6.6, "bond_A": 2.387, "bader_charge_e": 2.13, "mean_born_charge_e": 4.34, "shift_against_O_pm_per_MV_per_cm": 0.82, "shift_against_O_pm_per_percent_of_strain": -0.88}, "Hf": {"coordination": 6.6, "bond_A": 2.106, "bader_charge_e": 2.71, "mean_born_charge_e": 5.18, "shift_against_O_pm_per_MV_per_cm": 0.74, "shift_against_O_pm_per_percent_of_strain": -0.44}, "O": {"coordination": 3.3, "bond_A": 2.109, "bader_charge_e": -1.36, "mean_born_charge_e": -2.61}}, "mean_stress_in_the_plane_GPa": -13.9, "anions'_mean_polar_shift_A": 0.309, "vacancies'_and_guest_anions'_sites": [{"what": "anion vacancy", "bonded_sites": ["Hf", "Hf", "La"], "nearest_dopant_A": 2.0}], "effective_polar_frequency_per_cm": 317, "ions'_part_of_the_permittivity_33": {"linear": 18.3, "between fields of ±1 MV/cm": 18.3}, "with_the_ions_clamped": {"e33_C_per_m2": 0.6, "C33_GPa": 458}, "ions'_part_of_e33_C_per_m2": {"linear": -0.89, "between strains of ±0.5%": -0.89}}}, "tetragonal (P4₂/nmc)": {"orientation": "It has its fourfold axis in the film's plane.", "mean_static_permittivity": {"r²SCAN+rVV10": 29.9, "r²SCAN": 32.5, "PBEsol": 44.3, "LDA": 33.3}, "static_permittivity_normal_to_the_film": {"r²SCAN+rVV10": 35.8, "r²SCAN": 39.8, "PBEsol": 70.7, "LDA": 40.1}, "static_permittivity's_principal_values": {"r²SCAN+rVV10": [23.8, 28.1, 37.9], "r²SCAN": [24.6, 30.2, 42.5], "PBEsol": [25.4, 30.6, 76.7], "LDA": [23.8, 30.8, 45.4]}, "mean_optical_permittivity": {"r²SCAN+rVV10": 4.76, "r²SCAN": 4.73, "PBEsol": 5.17, "LDA": 5.2}, "gap_eV": {"r²SCAN+rVV10": 4.62, "r²SCAN": 4.65, "PBEsol": 4.07, "LDA": 4.01, "HSE06": 5.78}, "lattice_constants_A": {"r²SCAN+rVV10": [5.106, 4.892, 5.211], "r²SCAN": [5.123, 4.905, 5.226], "PBEsol": [5.101, 4.892, 5.205], "LDA": [5.055, 4.853, 5.159]}, "share_of_Hf_and_Zr_with_eight_bonds_of_those_that_vacancies_allow": {"r²SCAN+rVV10": 0.42, "r²SCAN": 0.38, "PBEsol": 0.46, "LDA": 0.5}, "what_explains_them_in_r²SCAN+rVV10": {"angles_deg": [89.7, 89.1, 90.0], "volume_per_cation_site_A3": 32.54, "density_g_per_cm3": 10.591, "by_element": {"La": {"coordination": 8.1, "bond_A": 2.433, "bader_charge_e": 2.14, "mean_born_charge_e": 4.26, "shift_against_O_pm_per_MV_per_cm": 1.09}, "Hf": {"coordination": 6.7, "bond_A": 2.115, "bader_charge_e": 2.72, "mean_born_charge_e": 5.24, "shift_against_O_pm_per_MV_per_cm": 1.29}, "O": {"coordination": 3.4, "bond_A": 2.124, "bader_charge_e": -1.36, "mean_born_charge_e": -2.63}}, "mean_stress_in_the_plane_GPa": -13.1, "anions'_mean_tetragonal_shift_along_a_b_c_A": [0.18, 0.02, 0.15], "vacancies'_and_guest_anions'_sites": [{"what": "anion vacancy", "bonded_sites": ["Hf", "Hf", "Hf", "La"], "nearest_dopant_A": 2.0}], "effective_polar_frequency_per_cm": 251, "ions'_part_of_the_permittivity_33": {"linear": 30.9, "between fields of ±1 MV/cm": 32.9}}}, "monoclinic (P2₁/c)": {"orientation": "It has its long axis (when stress-free) along the film's normal and its twofold axis in the film's plane.", "mean_static_permittivity": {"r²SCAN+rVV10": 17.2, "r²SCAN": 17.6, "PBEsol": 18.0, "LDA": 17.3}, "static_permittivity_normal_to_the_film": {"r²SCAN+rVV10": 15.6, "r²SCAN": 15.7, "PBEsol": 16.0, "LDA": 15.3}, "static_permittivity's_principal_values": {"r²SCAN+rVV10": [15.1, 17.8, 18.6], "r²SCAN": [15.4, 18.3, 19.3], "PBEsol": [15.6, 18.7, 19.7], "LDA": [15.0, 17.9, 18.8]}, "mean_optical_permittivity": {"r²SCAN+rVV10": 4.64, "r²SCAN": 4.6, "PBEsol": 5.02, "LDA": 5.06}, "gap_eV": {"r²SCAN+rVV10": 4.16, "r²SCAN": 4.18, "PBEsol": 3.63, "LDA": 3.6, "HSE06": 5.22}, "lattice_constants_A": {"r²SCAN+rVV10": [5.106, 4.892, 5.384], "r²SCAN": [5.123, 4.905, 5.423], "PBEsol": [5.101, 4.892, 5.4], "LDA": [5.055, 4.853, 5.342]}, "what_explains_them_in_r²SCAN+rVV10": {"angles_deg": [97.1, 90.1, 90.0], "volume_per_cation_site_A3": 33.36, "density_g_per_cm3": 10.328, "by_element": {"La": {"coordination": 5.8, "bond_A": 2.333, "bader_charge_e": 2.12, "mean_born_charge_e": 4.34, "shift_against_O_pm_per_MV_per_cm": 0.67}, "Hf": {"coordination": 6.5, "bond_A": 2.101, "bader_charge_e": 2.7, "mean_born_charge_e": 5.13, "shift_against_O_pm_per_MV_per_cm": 0.44}, "O": {"coordination": 3.3, "bond_A": 2.105, "bader_charge_e": -1.36, "mean_born_charge_e": -2.58}}, "mean_stress_in_the_plane_GPa": -13.6, "vacancies'_and_guest_anions'_sites": [{"what": "anion vacancy", "bonded_sites": ["Hf", "Hf", "La"], "nearest_dopant_A": 2.0}], "effective_polar_frequency_per_cm": 353, "ions'_part_of_the_permittivity_33": {"linear": 11.1, "between fields of ±1 MV/cm": 11.1}}}}, "changes": {"from": "HfO2 with La on 6.25% of the cation sites and compensating vacancies on 1.56% of the O sites, as a (001) film at 0% biaxial strain", "the polar phase's static permittivity normal to the film": {"r²SCAN+rVV10": 0.0, "r²SCAN": -0.3, "PBEsol": -0.1, "LDA": 0.6, "methods_agree_on_the_sign": "no"}, "the polar phase's e33, in C/m²": {"r²SCAN+rVV10": 1.16, "r²SCAN": 1.32, "PBEsol": 1.14, "LDA": 1.03, "methods_agree_on_the_sign": "yes"}, "the polar phase's d33 with its plane clamped, in pm/V": {"r²SCAN+rVV10": 3.2, "r²SCAN": 3.59, "PBEsol": 3.27, "LDA": 2.91, "methods_agree_on_the_sign": "yes"}, "the monoclinic phase's static permittivity normal to the film, with its long axis (when stress-free) along the film's normal and its twofold axis in the film's plane": {"r²SCAN+rVV10": 0.0, "r²SCAN": -0.3, "PBEsol": -0.2, "LDA": 0.0, "methods_agree_on_the_sign": "too close to tell"}}, "r²SCAN+rVV10_structure_of_the_polar_phase": {"cell_A": [[10.211, 0.0, 0.0], [0.0, 9.784, 0.0], [-0.021, 0.025, 10.405]], "fractional_positions": {"La": "0.9879 0.0043 0.9867; 0.7507 0.5194 0.7518", "Hf": "0.9832 0.9883 0.5011; 0.0231 0.7517 0.7432; 0.0189 0.7587 0.2470; 0.9861 0.4867 0.9938; 0.9848 0.4838 0.4998; 0.0146 0.2605 0.7461; 0.0199 0.2634 0.2548; 0.7625 0.9789 0.7395; 0.7688 0.9925 0.2549; 0.7367 0.7656 0.0127; 0.7337 0.7596 0.4895; 0.7677 0.4843 0.2633; 0.7346 0.2633 0.0080; 0.7337 0.2550 0.5038; 0.4844 0.9919 0.9978; 0.4808 0.9919 0.4964; 0.4957 0.7648 0.7402; 0.5146 0.7605 0.2462; 0.4884 0.4874 0.0064; 0.4853 0.4852 0.5060; 0.5205 0.2519 0.7550; 0.5182 0.2582 0.2529; 0.2598 0.9913 0.7494; 0.2653 0.9912 0.2478; 0.2349 0.7557 0.9988; 0.2319 0.7573 0.4939; 0.2724 0.4828 0.7518; 0.2706 0.4900 0.2535; 0.2353 0.2655 0.0071; 0.2349 0.2582 0.5004", "O": "0.8573 0.8272 0.8597; 0.8764 0.8343 0.6192; 0.8740 0.8496 0.3739; 0.8721 0.8426 0.1320; 0.9601 0.5708 0.7995; 0.8129 0.5786 0.5252; 0.9416 0.5800 0.3009; 0.8014 0.5766 0.0025; 0.8833 0.3236 0.8852; 0.8786 0.3489 0.6243; 0.8717 0.3462 0.3792; 0.8804 0.3657 0.1311; 0.9356 0.0722 0.7674; 0.8049 0.0712 0.5528; 0.9384 0.0875 0.3198; 0.8079 0.0985 0.0895; 0.6176 0.8602 0.8704; 0.6218 0.8901 0.6218; 0.6171 0.8941 0.3745; 0.6273 0.9062 0.1261; 0.5819 0.6481 0.5900; 0.6889 0.6667 0.3040; 0.5684 0.6620 0.0699; 0.6164 0.3811 0.8850; 0.6249 0.3829 0.6249; 0.6225 0.3970 0.3808; 0.6322 0.4009 0.1338; 0.6827 0.1389 0.8335; 0.5665 0.1526 0.5763; 0.6820 0.1612 0.3245; 0.5596 0.1658 0.0710; 0.3661 0.8536 0.8729; 0.3737 0.8540 0.6179; 0.3679 0.8524 0.3709; 0.3839 0.8527 0.1201; 0.4653 0.5834 0.8211; 0.3245 0.5912 0.5749; 0.4393 0.5898 0.3264; 0.3200 0.5872 0.0699; 0.3731 0.3504 0.8774; 0.3821 0.3472 0.6284; 0.3739 0.3522 0.3792; 0.3814 0.3523 0.1302; 0.4325 0.0810 0.8151; 0.3134 0.0874 0.5700; 0.4349 0.0876 0.3195; 0.3161 0.0854 0.0652; 0.1257 0.8807 0.8621; 0.1295 0.8946 0.6194; 0.1197 0.8981 0.3740; 0.1395 0.8862 0.1288; 0.2023 0.6569 0.8134; 0.0682 0.6575 0.5608; 0.1879 0.6618 0.3159; 0.0592 0.6644 0.0568; 0.1277 0.3948 0.8779; 0.1343 0.3951 0.6293; 0.1246 0.4001 0.3784; 0.1331 0.4095 0.1289; 0.1735 0.1518 0.8338; 0.0639 0.1655 0.5593; 0.1897 0.1643 0.3210; 0.0766 0.1771 0.0884"}}, "notes_on_the_results": {"doubts": ["The methods disagree widely on the polar phase's e33, in C/m²: from -0.5 to -0.03.", "In every method the tetragonal cell has distorted with the cell's own period, and only 38 to 50% of the Hf and Zr that could have eight bonds keep them. That can halve its permittivity."]}, "run_times": ["one phase's search with PET-MAD, and its r²SCAN+rVV10 relaxations in our DFT code, 3 runs (95 atoms): 858 to 1,391 s each on 4 vCPUs (AMD EPYC).", "one phase's search with PET-MAD, and its r²SCAN+rVV10 relaxations in our DFT code, 3 runs (95 atoms): 836 to 1,743 s each on 8 vCPUs (AMD EPYC).", "one phase's r²SCAN+rVV10 relaxations in our DFT code as a clamped film, with starts and steps from PET-MAD, 3 runs (95 atoms): 740 to 1,081 s each on 8 vCPUs (Intel Xeon).", "r²SCAN+rVV10 relaxations and responses to fields and strains, for 3 phases, in our DFT code (95 atoms): 6,347 s on 16 vCPUs (Intel Xeon).", "the phases relaxed again in r²SCAN, in our DFT code, with steps from PET-MAD (95 atoms): 167 s on 8 vCPUs (AMD EPYC).", "r²SCAN relaxations and responses to fields and strains, for 3 phases, in our DFT code (95 atoms): 4,981 s on 16 vCPUs (Intel Xeon).", "the phases relaxed again in PBEsol, in our DFT code, with steps from PET-MAD (95 atoms): 338 s on 8 vCPUs (Intel Xeon).", "PBEsol relaxations and responses to fields and strains, for 3 phases, in our DFT code (95 atoms): 2,266 s on 16 vCPUs (Intel Xeon).", "the phases relaxed again in LDA, in our DFT code, with steps from PET-MAD (95 atoms): 666 s on 8 vCPUs (Intel Xeon).", "LDA relaxations and responses to fields and strains, for 3 phases, in our DFT code (95 atoms): 1,468 s on 16 vCPUs (Intel Xeon).", "HSE06 single points in our DFT code, with a search for lower electronic states (95 atoms): 32 s on one H100."]}